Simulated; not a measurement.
{"formula": "NiPtTeO6", "space_group": "P4_2nm", "property": "orbital make-up of the electronic states", "method": {"name": "r²SCAN+U (U = 2.4 eV on Ni), with Löwdin's projections of the states", "program": "our DFT code", "known_error": "In our tests on eleven compounds of Cr to Ni, VASP's U, which acts on other orbitals than our DFT code's, gave the d states 1 to 9 points more of the valence edge, in one made the lowest empty state another band's, and moved the d states' centre up by up to 0.4 eV and the anion's p down by up to 0.6 in the five where those were compared, while another choice of orbitals often changes a share by 10 to 60% of itself."}, "notes": ["Our DFT code projects the states on free atoms' orbitals, made orthogonal by Löwdin's method, and our own script averages over energy, so counts and shares are approximate.", "A shell's centre is the mean energy of the middle 80% of its filled states, over all its element's atoms, and its marks are the means around their 10% and 90% points. Its count includes its share of the bonds, so a formally empty shell has one too.", "What a shell has below the lowest energy that is counted, as in the 2s bands of N, O and F, is left out, so its count can be short.", "Energies are from the valence-band top, and states are counted down to −12 eV, or −17 for Te 5s. A shell may have gaps between its marks, so its centre is a mean and needn't be a level. Weight in a distant band can pull a mark far out, and the centre too.", "The U lowers the filled states of the shell that it acts on and raises the empty ones, so these figures depend on its size.", "The shares of the highest filled and the lowest empty state are means over any states that are degenerate with them. Those within 0.3 eV can differ, since a flatter band nearby can outweigh that state.", "The rest of the states lies in shells that aren't named, such as most elements' outer s, or in no orbital, as between the atoms. Most metals' empty p shells aren't projected on, so their neighbours' counts and shares take in part of that weight.", "These states are calculated without spin–orbit coupling, which would split Pt 5d and Te 5p.", "The remaining notes are on the crystal's structure and ground state.", "In our tests on oxides of divalent Mn or Ni, the gap in r²SCAN with a U was mostly too narrow, by up to 1.8 eV.", "r²SCAN+U can choose the wrong magnetic order, or give one to a crystal that really has none."], "values": {"filled_shells": {"Ni 3d": {"electrons_per_atom": 8.2, "centre_eV": -2.76, "lower_mark_eV": -5.6, "upper_mark_eV": -1.0}, "Pt 5d": {"electrons_per_atom": 7.6, "centre_eV": -3.83, "lower_mark_eV": -7.3, "upper_mark_eV": -0.5}, "Te 5s": {"electrons_per_atom": 0.8, "centre_eV": -10.74, "lower_mark_eV": -11.3, "upper_mark_eV": -5.4}, "Te 5p": {"electrons_per_atom": 1.3, "centre_eV": -6.6, "lower_mark_eV": -8.1, "upper_mark_eV": -2.7}, "O 2p": {"electrons_per_atom": 5.0, "centre_eV": -3.89, "lower_mark_eV": -7.4, "upper_mark_eV": -1.0}}, "shares_within_0.3_eV_of_the_valence_band_top_percent": {"O 2p": 59, "Pt 5d": 31, "Ni 3d": 8, "the rest": 2}, "shares_within_0.3_eV_of_the_conduction_band_bottom_percent": {"O 2p": 35, "Pt 5d": 33, "Te 5s": 15, "Ni 3d": 4, "Te 5p": 1, "the rest": 13}, "shares_of_the_highest_filled_state_percent": {"O 2p": 65, "Pt 5d": 31, "Ni 3d": 3, "the rest": 1}, "shares_of_the_lowest_empty_state_percent": {"O 2p": 35, "Pt 5d": 32, "Te 5s": 16, "Ni 3d": 3, "Te 5p": 1, "the rest": 13}}, "structure": {"cell": {"a": 4.589, "c": 9.258}, "sites": [["Ni", "2a", 0, 0, 0], ["Pt", "2a", 0, 0, 0.3331], ["Te", "2a", 0, 0, 0.6684], ["O", "4c", 0.1898, 0.1898, 0.5045], ["O", "4c", 0.192, 0.192, 0.8293], ["O", "4c", 0.1992, 0.1992, 0.1665]], "relaxed_in": "r²SCAN+U (U = 2.4 eV on Ni)", "starting_structure": "a calculated one from the Alexandria database"}, "ground_state": {"method": "r²SCAN+U", "program": "our DFT code", "energy_above_hull_meV_per_atom": 0, "magnetic_order": "antiferromagnetic"}, "run_times": {"this_property": ["Our DFT code, r²SCAN+U single point with density of states (36 atoms, 54 k-points, 432-point k-mesh for the density of states, spin-polarised): 5.9 min on 16 vCPUs (AMD EPYC)."]}}